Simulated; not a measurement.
{"formula": "MgCd7Te8", "space_group": "F-43m", "property": "Raman spectrum", "method": {"name": "harmonic modes at Γ, from force constants by displacements in r²SCAN+rVV10, and Born charges and Raman tensors by perturbation theory in r²SCAN, with Placzek's formula for a powder's areas at 532 nm and 300 K, off resonance", "program": "The DFT code, with our own scripts for the modes, their symmetries and their areas", "known_error": "In our tests on 40 insulators, half of 110 measured Raman lines were met within 1.4%, and nine in ten within 7%; the line of largest area was the one that is measured strongest in 8 of 10 crystals (whose spectra we took from memory), and no efficiency was set against a measured one."}, "notes": ["Strongest means of largest area. Widths aren't calculated, and a narrow line may stand taller.", "Only a few kinds of bond are examined in naming a mode's motion, so it may also stretch others.", "The values leave out spin–orbit coupling.", "The remaining notes are on the crystal's structure and ground state.", "The gap in r²SCAN+rVV10 is typically 20 to 30% too narrow, by our tests.", "With spin–orbit coupling a gap in r²SCAN+rVV10 is usually too narrow, so it needn't be nearer the real one than the gap without."], "caution": "Some of these results are doubtful; see the notes after them.", "structure": {"cell": {"a": 13.013}, "sites": [["Mg", "4a", 0, 0, 0], ["Cd", "4b", 0.5, 0.5, 0.5], ["Cd", "24g", 0.0007, 0.25, 0.25], ["Te", "16e", 0.1236, 0.1236, 0.1236], ["Te", "16e", 0.625, 0.625, 0.625]], "relaxed_in": "r²SCAN+rVV10", "starting_structure": "an ordered model of a disordered alloy, made by putting other elements into a structure from the Materials Project or the Crystallography Open Database and relaxing it with the learned potential PET-OMat"}, "values": {"lines_allowed_by_symmetry": 14, "strongest_line_cm-1": 141, "strongest_line_percent_of_area": 49, "strongest_line_efficiency_1e-9_per_cm_per_sr": 92, "total_efficiency_1e-9_per_cm_per_sr": 190, "lines": [{"frequency_cm-1": 27, "symmetry": "E", "area_percent_of_strongest": null, "kinetic_energy_and_motion": "Cd 53%, Te 47%"}, {"frequency_cm-1": 28, "symmetry": "T2", "area_percent_of_strongest": null, "kinetic_energy_and_motion": "Cd 50%, Te 49%"}, {"frequency_cm-1": 39, "symmetry": "T2", "area_percent_of_strongest": null, "kinetic_energy_and_motion": "Te 55%, Cd 38%"}, {"frequency_cm-1": 106, "symmetry": "A1", "area_percent_of_strongest": "<1", "kinetic_energy_and_motion": "Cd 61%, Te 39%"}, {"frequency_cm-1": 111, "symmetry": "T2", "area_percent_of_strongest": 33, "kinetic_energy_and_motion": "Cd 51%, Te 48%"}, {"frequency_cm-1": 128, "symmetry": "A1", "area_percent_of_strongest": 10, "kinetic_energy_and_motion": "Te 99%"}, {"frequency_cm-1": 130, "symmetry": "E", "area_percent_of_strongest": 4, "kinetic_energy_and_motion": "Te 100%"}, {"frequency_cm-1": 133, "symmetry": "T2", "area_percent_of_strongest": 33, "kinetic_energy_and_motion": "Cd 84%, Te 16%; stretches Cd–Te"}, {"frequency_cm-1": 141, "symmetry": "T2", "area_percent_of_strongest": 100, "kinetic_energy_and_motion": "Cd 51%, Te 49%; stretches Cd–Te"}, {"frequency_cm-1": 143, "symmetry": "E", "area_percent_of_strongest": 3, "kinetic_energy_and_motion": "Te 54%, Cd 46%; stretches Cd–Te"}, {"frequency_cm-1": 145, "symmetry": "A1", "area_percent_of_strongest": 8, "kinetic_energy_and_motion": "Te 62%, Cd 38%; stretches Cd–Te"}, {"frequency_cm-1": 146, "symmetry": "T2", "area_percent_of_strongest": 12, "kinetic_energy_and_motion": "Te 57%, Cd 43%; stretches Cd–Te"}, {"frequency_cm-1": 148, "symmetry": "T2", "area_percent_of_strongest": "<1", "kinetic_energy_and_motion": "Te 60%, Cd 40%; stretches Cd–Te"}, {"frequency_cm-1": 251, "symmetry": "T2", "area_percent_of_strongest": 1, "kinetic_energy_and_motion": "Mg 89%; stretches Mg–Te"}], "optical_modes_by_where_symmetry_allows_them": {"Raman": "3A1 + 3E", "Raman and infrared": "8T2", "neither Raman nor infrared": "4T1"}, "mean_electronic_permittivity": 7.08}, "ground_state": {"method": "r²SCAN+rVV10", "program": "dft", "energy_above_hull_meV_per_atom": 1, "magnetic_order": "none"}, "notes_on_the_results": {"notes": ["Its lines under 50 cm⁻¹ aren't counted among the strongest, in the shares or in the efficiencies. They lie close to the laser's own line, and their areas go nearly as the inverse square of an unsure frequency. As calculated, and in percent of the strongest line above 50 cm⁻¹, those areas are 20 at 27, 38 at 28 and 432 at 39 cm⁻¹.", "With a least direct gap of only 1.37 eV in r²SCAN+rVV10, the Raman strengths are rough, and in our test a gap of 1.2 eV gave ZnO the wrong strongest line. They grow fast as a gap narrows, so any error in the gap shows in them, and a laser of 2.33 eV that is near the real gap, or above it, gives other strengths, by resonance.", "Polar modes are given at their transverse frequencies, with only the Raman area that is scattered within about 15 cm⁻¹ of those. Their longitudinal and oblique waves scatter at other frequencies, up to 256 cm⁻¹, and are left out of the lines, the total and the shares.", "A separate calculation of its harmonic spectrum, by frozen waves, found no imaginary mode at its own wavevectors.", "The remaining notes are on the crystal's structure and ground state.", "The ground state's band edges weren't searched for again with spin–orbit coupling, so its gap with that may be too wide."]}, "run_times": {"this_property": ["r²SCAN+rVV10 finite-difference Γ-point phonons with their ground state (16 atoms, 4×4×4 k-mesh): 10 min on 4 vCPUs (Intel Xeon 6975P-C).", "r²SCAN DFPT permittivity and Born charges with their ground state (16 atoms, 4×4×4 k-mesh, further k-points of its own for the field's response): 8.3 min on 4 vCPUs (Intel Xeon Platinum 8375C).", "r²SCAN DFPT Raman tensors and χ⁽²⁾ with their ground state (16 atoms, 3×3×3 k-mesh, 5×5×5 k-mesh for the density and further k-points of its own for the field's response): 16 min on 16 vCPUs (AMD EPYC).", "Together these used 5.5 vCPU-hours."]}}